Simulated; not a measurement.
{"formula": "Ca3SbP", "space_group": "C2/m", "property": "relaxed structure and formation energy", "method": {"name": "r²SCAN+rVV10", "program": "dft"}, "notes": ["A learned potential took the relaxation's first steps, and DFT finished it. No distortion of lower symmetry was looked for, except any that an order of spins or orbitals brings, so the crystal may be unstable against one.", "The values with spin–orbit coupling rest on a further run, with no atom moved. All the others leave it out.", "The hull is built from a list of measured and predicted phases of these elements, in the same method. Most of those were relaxed by a learned potential and then loosely by DFT, which in a few left the potential's cell as it was.", "A label such as Ca1 counts that element's sites, in the structure's order.", "The formation energy is relative to fcc Ca, rhombohedral Sb and black P (measured enthalpies usually start from red P or else from white P, which lies higher).", "Without spin–orbit coupling, a narrow gap in r²SCAN+rVV10 of a compound of Sb, Te, Hg or Tl can be too wide as well as too narrow."], "structure": {"cell": {"a": 15.674, "b": 4.738, "c": 8.159, "beta": 112.72}, "sites": [["Ca", "2a", 0, 0, 0], ["Ca", "2c", 0, 0, 0.5], ["Ca", "4i", 0.2533, 0, 0.3198], ["Ca", "4i", 0.3567, 0, 0.041], ["Sb", "4i", 0.4081, 0, 0.7066], ["P", "4i", 0.1639, 0, 0.8139]], "relaxed_in": "r²SCAN+rVV10", "before_relaxation": {"source": "a calculated one from the Alexandria database", "space_group": "C2/m", "cell": {"a": 15.847, "b": 4.734, "c": 8.295, "beta": 113.07}, "sites": [["Ca", "2a", 0, 0, 0], ["Ca", "2c", 0, 0, 0.5], ["Ca", "4i", 0.2541, 0, 0.3234], ["Ca", "4i", 0.3551, 0, 0.0416], ["Sb", "4i", 0.4081, 0, 0.7094], ["P", "4i", 0.1646, 0, 0.8082]]}}, "values": {"formation_energy_eV_per_atom": -1.24, "energy_above_hull_meV_per_atom": 47, "cohesive_energy_eV_per_atom": 3.84, "band_gap_eV": 0.96, "gap_is_direct": false, "least_direct_gap_eV": 1.66, "density_g_per_cm3": 3.24, "volume_Å3_per_atom": 27.94, "magnetic_order": "none", "formation_energy_with_spin_orbit_eV_per_atom": -1.24, "band_gap_with_spin_orbit_eV": 0.93, "least_direct_gap_with_spin_orbit_eV": 1.63, "dimensions_of_bonding": 3, "is_polar": false, "nearest_neighbours_Å": {"Ca–P": 2.72, "Ca–Sb": 3.13}, "neighbours": {"Ca1": "4 Sb at 3.28 Å, 6 Ca (4 at 3.37 and 2 at 3.82 Å) and 2 P at 3.45 Å", "Ca2": "2 P at 2.84 Å (180° apart) and 4 Sb at 3.52 Å", "Ca3": "2 P at 3.09 Å, 3 Sb (1 at 3.15 and 2 at 3.41 Å) and 6 Ca at 3.26 to 3.82 Å", "Ca4": "3 P (2 at 2.72 and 1 at 2.87 Å), 2 Sb at 3.13 and 3.46 Å and 3 Ca (1 at 3.26 and 2 at 3.37 Å)", "Sb": "9 Ca at 3.13 to 3.52 Å", "P": "7 Ca at 2.72 to 3.45 Å"}, "lowest_mixture_of_other_formulas": [{"formula": "Ca5Sb2P", "space_group": "Pnma", "share_of_atoms": 0.448, "formation_energy_eV_per_atom": -1.255, "structure_is_by_analogy": true}, {"formula": "Ca4P3", "space_group": "Pbam", "share_of_atoms": 0.336, "formation_energy_eV_per_atom": -1.353, "structure_is_by_analogy": true}, {"formula": "Ca16Sb11", "space_group": "P-42_1m", "share_of_atoms": 0.216, "formation_energy_eV_per_atom": -1.224, "structure_is_from": "Alexandria"}], "energy_above_that_mixture_meV_per_atom": 41}, "notes_on_the_results": {"notes": ["Through their 2 P, Ca1 and Ca2 each share corners with 12 Ca (Ca–P–Ca 65 to 160°). Through its 2 P, Ca3 shares an edge with 1 Ca, and corners with 10 Ca (Ca–P–Ca 75 to 163°). Through its 3 P, Ca4 shares edges with 3 Ca, and corners with 12 Ca (Ca–P–Ca 65 to 163°). That count leaves out Sb.", "The crystal lies 47 meV per atom above another structure of this formula, one from Alexandria in space group Pnma. That structure has a formation energy of −1.287 eV per atom and 30.3 Å³ per atom, and is listed with 20 atoms in its primitive cell. On its own mesh of k-points, that structure's gap is 1.5 eV in r²SCAN+rVV10.", "No moments survive from a start with parallel spins.", "The band gap is indirect, from Γ to the zone-boundary point k = (0.5, 0.5, −0.5). The least direct gap lies at Γ. Here k is in the reciprocal axes of the conventional cell."], "on_the_method": {"known_error": "On compounds with a large volume per atom in our tests, it missed measured formation enthalpies by 0.06 eV per atom and volumes by 1.7% on average. Its competing phases and elements may have used any of our builds. Put on one zero, their energies agreed within 0.13 meV per atom in nine of ten, but about one magnetic run in fifty ended in another state."}}, "run_times": {"relaxation_and_ground_state": ["The learned potential PET-MAD, first guess at the structure, which DFT may not use (10 atoms): 10 s on 4 vCPUs (Intel Xeon).", "r²SCAN+rVV10 single point, 2 runs (10 atoms): 6 s (24 k-points) and 13 s (36 k-points, spin-polarised) on 4 vCPUs (Intel Xeon).", "r²SCAN+rVV10 single point (10 atoms, 160 k-points): 7 s on 16 vCPUs (Intel Xeon).", "r²SCAN+rVV10 relaxation (10 atoms, 36 k-points, 5 steps): 4 s on 16 vCPUs (AMD EPYC).", "r²SCAN+rVV10 single point with band energies (10 atoms, 36 k-points, bands at 86 k-points): 10 s on 16 vCPUs (Intel Xeon).", "r²SCAN+rVV10 single point with band energies, 2 runs (10 atoms, 36 k-points): 12 s (bands at 27 k-points) and 12 s (bands at 15 k-points) on 4 vCPUs (Intel Xeon).", "r²SCAN+rVV10+SOC single point with band energies (10 atoms, 24 k-points, bands at 11 k-points): 15 s on 16 vCPUs (Intel Xeon).", "Together these used 13 vCPU-minutes."]}}